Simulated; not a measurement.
{"material": "A free film of tetragonal (P4₂/nmc) Hf0.5Zr0.5O2 with (001) faces, 6 layers of cations thick, at its crystal's own lattice, with 1 × (H2O taken up) on each face of the cell", "series": ["A free film of tetragonal (P4₂/nmc) Hf0.5Zr0.5O2 with (001) faces, 6 layers of cations thick, at its crystal's own lattice, with both faces ended alike. What changes is the ending.", "A free film of a compound in the phase tetragonal (P4₂/nmc) with (001) faces, 6 layers of cations thick, at its crystal's own lattice, with 1 × (H2O taken up) on each face of the cell. What changes is the compound.", "A free film of Hf0.5Zr0.5O2 with faces that come from the fluorite cube's {100}, 6 layers of cations thick, at its crystal's own lattice, with 1 × (H2O taken up) on each face of the cell. What changes is the phase and its face.", "A free film of tetragonal (P4₂/nmc) Hf0.5Zr0.5O2 with (001) faces, 6 layers of cations thick, at its crystal's own lattice, with n × (H2O taken up) on each face of the cell. What changes is the number n."], "method": "Plane-wave PAW DFT in VASP 6.6.1, with static nuclei and a 600 eV cutoff, on a neutral periodic film of Zr6Hf6O26H4 with 14 Å of vacuum and a dipole correction. It was cut from the crystal's r²SCAN+rVV10 structure (indexed on a cell of 3.580, 3.580 and 5.181 Å at 90.0°, 90.0° and 90.0°), with a face of 5.063 × 5.063 Å at 90.0°. Hf and Zr fill alternate planes, which cross the film. Energies are on a 2×2 k-mesh that is shifted off Γ. Levels are on a 2×2 one with Γ, which can miss a band's edge, and so are HSE06's energies, as differences from r²SCAN+rVV10's. One-shot HSE06 is HSE06's energy and levels on r²SCAN+rVV10's orbitals, without self-consistency. There is no vibrational energy, substrate or electrode. The learned potential PET-MAD, with an electrostatic term of ours, relaxed 453 arrangements of a face on 1 cut of the crystal, with the inside held, and then 65 whole films. With its steps, r²SCAN+rVV10 relaxed 4 structures, and this is the lowest. The others ended +0.23, +0.24 and +0.24 eV from it. One that only DFT keeps may have little or no barrier against leaving its phase. No larger cell was searched, and no other phase unless the film fell into it. Every atom was free, with no symmetry. The other functionals' values are single points on that structure and on its crystal's. By our own marks, a film keeps its phase if at most a twentieth of its middle layers' bonds break, as few are new, and as vectors they lie within 0.3 Å of the crystal's on average, and keep 40% of the differences between their lengths. A bond that moves by over 1.2 Å counts as broken.", "known_errors": ["r²SCAN+rVV10's adsorption energies of water, with no vibrations, against 10 heats measured on oxides' powders: 39% off on average (our mark is 25%), and 10 are too large in size; the changes between them are 59% off (mark 50%), and 26 of 33 go the right way. This missed our marks.", "r²SCAN+rVV10's adsorption energies of water and ammonia, with no vibrations, against 6 from thermal desorption off single faces of TiO2 and MgO: 24% off on average (our mark is 25%), and 5 are too large in size; the changes between them are 40% off (mark 50%), and 6 of 6 go the right way. This met our marks.", "r²SCAN+rVV10's surface energies with water, against 7 measured on powders: 62% off on average (our mark is 25%), and 0 are too large in size; the changes between them are 92% off (mark 50%), and 13 of 17 go the right way. This missed our marks.", "The crystals' ionisation energies in HSE06, one-shot or self-consistent, against 9 from photoemission on oxides and GaN: 7% off on average (our mark is 10%), and 3 are too large in size; the changes between them are 71% off (mark 50%), and 24 of 27 go the right way. This missed our marks.", "A search with twice the effort, from another seed, found a lower form, by over 0.02 J/m², in 3 of 34 films with an ending or moved ions that keep their phase. The largest gain was 0.09 J/m², or 8% of their mean surface energy.", "The records give the forms so found, but a film with no such start may have missed as much.", "With hydrogen on the faces, the levels depend on which of several nearly tied arrangements is lowest. In 33 of our first 94 watered films with several forms, those within 0.1 eV of each other differed by over 0.5 eV in the vacuum's step, and by up to 1.9 eV, or 30% of an ionisation energy.", "In PBEsol, Quantum ESPRESSO's energies for each area differ from VASP's by 1.1% on average, in 82 of our bare films.", "On average over the 306 of our bare Hf0.5Zr0.5O2 films that had both, one-shot HSE06 differs from self-consistent HSE06 by 0.2% in the energy for each area, +0.05 eV (+0.6%) in the ionisation energy and +0.13 eV (+2.4%) in the gap."], "doubts": ["Some of these results are doubtful; see the notes after them."], "thickness_at_the_crystal's_density_nm": 1.55, "r²SCAN+rVV10_phase": "Of the 48 bonds that its middle has as cut, it has broken 6, and it has made 0 new. As vectors they lie 0.51 Å from the crystal's, and have 126% of the differences between their lengths. The coordination there is 6.7. So it has left its phase, as it was cut. Of the compound's crystals that we calculated, each turned and strained to fit, the nearest to its middle is polar orthorhombic (Pca2₁), with the atoms a root-mean-square 0.04 Å off, and the next is non-polar orthorhombic (Pbcn), at 0.38 Å.", "energies": {"about": "The film's energy over that of its crystal and the gases, for the area of its two faces, so it's their mean. The cell takes up 2 H2O, as free molecules at 0 K.", "excess_energy_J_per_m2": {"r²SCAN+rVV10": 0.345, "r²SCAN": 0.179, "PBEsol": 0.157, "LDA": 0.153, "one-shot HSE06": 0.17, "HSE06": 0.172, "spread_as_percent_of_the_main_value": 56}, "the_compound's_usual_phase": "monoclinic (P2₁/c)", "the_film's_energy_over_that_phase's_crystal_and_the_gases_meV_per_cation": {"r²SCAN+rVV10": 186.5, "r²SCAN": 161.4, "PBEsol": 148.7, "LDA": 125.4, "one-shot HSE06": 171.0, "HSE06": 170.3}, "its_own_crystal's_part_of_that_meV_per_cation": {"r²SCAN+rVV10": 94.5, "r²SCAN": 113.7, "PBEsol": 106.7, "LDA": 84.5, "one-shot HSE06": 125.5, "HSE06": 124.3}, "coverage": "3.90 × (H2O taken up) per nm²", "energy_of_the_change_from_the_bare_film_eV": {"for": "each (H2O taken up)", "r²SCAN+rVV10": -2.172, "r²SCAN": -1.996, "PBEsol": -1.98, "LDA": -2.481, "one-shot HSE06": -1.804, "HSE06": -1.802, "methods_agree_on_the_sign": "yes"}}, "r²SCAN+rVV10_stress": {"about": "The film's stress beyond its crystal's, as the mean of its two faces. It's positive where a face would shrink, and x is along the cell's first axis.", "excess_stress_N_per_m": {"xx": -0.4, "yy": 0.61, "xy": -1.78}}, "levels_eV": {"the_top's_vacuum_over_the_bottom's": {"r²SCAN+rVV10": 0.2, "r²SCAN": 0.2, "PBEsol": 0.18, "LDA": 0.17, "HSE06": 0.2}, "about_the_edges": "Against the vacuum beside each face. The film's own edges are its last filled and first empty levels, wherever in the film they lie.", "the_film's_own_edges": {"r²SCAN+rVV10": {"top": {"ionisation_energy": 7.1, "electron_affinity": 2.72}, "bottom": {"ionisation_energy": 6.9, "electron_affinity": 2.52}, "gap": 4.38}, "one-shot HSE06": {"top": {"ionisation_energy": 7.88, "electron_affinity": 2.25}, "bottom": {"ionisation_energy": 7.69, "electron_affinity": 2.05}, "gap": 5.64}, "HSE06": {"top": {"ionisation_energy": 7.86, "electron_affinity": 2.34}, "bottom": {"ionisation_energy": 7.65, "electron_affinity": 2.13}, "gap": 5.52}}}, "r²SCAN+rVV10_structure": {"about": "Coordinations are Hoppe's effective ones, with their weighted bond lengths. An anion's charge is Bader's, with its hydrogens'. A face's anions are those down to 1.2 Å under its outer layer of cations.", "space_group_within_0.05_A": "P1", "its_cut_leaves_two_like_faces": true, "the_crystal": {"coordination": 6.7, "bond_A": 2.15, "bader_charge_e": 2.68, "anions": ["8 O on 4 cations at 2.22 Å, -1.34 e"]}, "layers_of_cations_from_the_top": {"coordination": [6.1, 6.6, 6.7, 6.7, 6.6, 6.2], "bond_A": [2.11, 2.134, 2.139, 2.139, 2.135, 2.114], "bader_charge_e": [2.65, 2.67, 2.67, 2.67, 2.67, 2.65]}, "spacings_between_them_A": [2.621, 2.631, 2.627, 2.629, 2.623], "their_changes_from_the_crystal's_percent": [1.2, 1.6, 1.4, 1.5, 1.2], "each_face's_anions_and_any_foreign_ones_inside": {"top": ["1 O on 2 cations at 2.00 Å, -1.24 e", "1 O on 3 cations at 2.14 Å, -1.35 e", "2 OH on 2 cations at 2.16 Å, -0.68 e"], "bottom": ["1 O on 2 cations at 2.00 Å, -1.24 e", "1 O on 3 cations at 2.14 Å, -1.35 e", "2 OH on 2 cations at 2.16 Å, -0.68 e"]}, "cell_A": [[5.063, 0.0, 0.0], [0.0, 5.063, 0.0], [0.0, 0.0, 30.7]], "fractional_positions": {"H": "0.3949 0.0772 0.7723; 0.0413 0.5692 0.7524; 0.5623 0.5669 0.2472; 0.9182 0.0787 0.2277", "O": "0.2941 0.1955 0.7545; 0.7995 0.3158 0.7475; 0.1659 0.7062 0.7424; 0.6556 0.8372 0.6979; 0.2488 0.3008 0.6728; 0.7540 0.2870 0.6645; 0.1535 0.8208 0.6538; 0.6560 0.6876 0.6070; 0.2638 0.2186 0.5886; 0.7670 0.2235 0.5807; 0.1571 0.6931 0.5667; 0.6610 0.8275 0.5205; 0.2657 0.2946 0.5034; 0.7693 0.2947 0.4958; 0.1595 0.8221 0.4805; 0.6636 0.6873 0.4343; 0.2683 0.2223 0.4185; 0.7727 0.2175 0.4107; 0.1594 0.6921 0.3939; 0.6661 0.8247 0.3469; 0.2593 0.2890 0.3348; 0.7613 0.3017 0.3267; 0.1655 0.8333 0.3030; 0.6884 0.7016 0.2576; 0.3161 0.3199 0.2522; 0.8146 0.1970 0.2451", "Zr": "0.5074 0.4818 0.7163; 0.5035 0.0166 0.6340; 0.5166 0.4915 0.5480; 0.5186 0.0230 0.4624; 0.5208 0.4939 0.3770; 0.5149 0.0482 0.2881", "Hf": "0.0042 0.0476 0.7111; 0.0137 0.4903 0.6227; 0.0172 0.0259 0.5373; 0.0203 0.4882 0.4517; 0.0125 0.0200 0.3658; 0.0193 0.4798 0.2840"}}, "notes_on_the_results": {"doubts": ["This film has left the phase that it was cut from, so its values are those of what it became, and its energy for each area isn't that phase's surface energy. ", "The bare film that its change counts from is only metastable, 0.13 J/m² over one that has left the phase, in r²SCAN+rVV10."]}, "run_times": ["a crystal's r²SCAN+rVV10 relaxation in VASP, with steps from PET-MAD, 6 runs (12 to 24 atoms): 246 to 776 s each on 16 vCPUs (AMD EPYC, Intel Xeon).", "a search of the faces with the learned potential PET-MAD, 5 runs (36 to 42 atoms): 181 to 476 s each on 16 vCPUs (AMD EPYC, Intel Xeon).", "a film's r²SCAN+rVV10 relaxation in VASP, with steps from PET-MAD, 6 runs (36 to 42 atoms): 421 to 1,977 s each on 16 vCPUs (AMD EPYC).", "relaxations with the learned potential PET-MAD, 3 runs (36 to 42 atoms): 45 to 50 s each on 8 vCPUs (AMD EPYC, Intel Xeon).", "a film's single points in VASP, in r²SCAN+rVV10, r²SCAN, PBEsol and the LDA, with Bader's charges by critic2, 2 runs (36 to 42 atoms): 443 to 895 s each on 16 vCPUs (AMD EPYC, Intel Xeon).", "a film's one-shot HSE06 single point in VASP, after one in r²SCAN+rVV10, 2 runs (36 to 42 atoms): 294 to 592 s each on 16 vCPUs (Intel Xeon).", "a film's HSE06 single point in VASP, after one in r²SCAN+rVV10, 2 runs (36 to 42 atoms): 1,664 to 1,914 s each on 32 vCPUs (AMD EPYC, Intel Xeon).", "a crystal's single points in VASP, in r²SCAN+rVV10, r²SCAN, PBEsol and the LDA, with Bader's charges by critic2 (12 atoms): 248 s on 8 vCPUs (AMD EPYC).", "a crystal's one-shot HSE06 single point in VASP, after one in r²SCAN+rVV10, 3 runs (12 atoms): 81 to 210 s each on 8 vCPUs (AMD EPYC, Intel Xeon).", "a crystal's HSE06 single point in VASP, after one in r²SCAN+rVV10 (12 atoms): 675 s on 16 vCPUs (Intel Xeon).", "a crystal's single points in VASP, in r²SCAN+rVV10, r²SCAN, PBEsol and the LDA, with Bader's charges by critic2, 2 runs (12 atoms): 173 to 322 s each on 16 vCPUs (AMD EPYC).", "a crystal's HSE06 single point in VASP, after one in r²SCAN+rVV10, 2 runs (12 atoms): 929 to 1,225 s each on 32 vCPUs (AMD EPYC).", "a molecule's r²SCAN+rVV10 relaxation in VASP, and its single points in the other functionals (3 atoms): 457 s on 16 vCPUs (AMD EPYC)."]}